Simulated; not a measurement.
{"formula": "Ba2ZrO4", "space_group": "I4/mmm", "property": "point defect", "of": {"defect": "Nb on Zr's site"}, "method": {"name": "HSE06 supercell at one k-point, with the atoms held where r²SCAN left them after a search in PBEsol, and corrected for its size", "program": "VASP 6.6.1, with our DFT code for the band gap and the permittivities, and pydefect 0.10.1 for the correction", "known_error": "Twenty donors' levels were 0.13 eV from measured ones on average, but the eight deeper than 0.1 eV were 0.3 off and the worst 1.2."}, "notes": ["Charges from +1 to −3 were calculated, in a supercell of 63 atoms whose images lie 11.2 Å apart. There, at one mean-value k-point, away from Γ, VASP relaxed 18 defect structures with PBEsol, and then, with r²SCAN, the best at each charge that the defect held. A relaxation stops, often at its first step in the second functional, once it is predicted to gain under 4 meV more in the first or 8 meV in the second, and that gain is counted. One that runs out of steps may have up to 50 meV left. The size correction (after Kumagai and Oba) uses a static permittivity of 20 to 44 by axis.", "Where Nb has a partly filled d or f shell, its levels are less sure, since its structures and spins are r²SCAN's, and a hybrid too can misplace such a shell.", "Only the nearest neighbours are listed, so longer bonds may be left out.", "The remaining notes are on the crystal's structure and ground state.", "The gap in r²SCAN is typically 20 to 30% too narrow, by our tests."], "caution": "Some of these results are doubtful; see the notes after them.", "values": {"host_band_gap_eV": 4.6, "stable_charges": [1, 0], "further_charges_may_be_stable": true, "transition_levels": [{"charges": "+1/0", "above_valence_band_eV": 3.73, "below_conduction_band_eV": 0.88}]}, "structure": {"cell": {"a": 4.196, "c": 13.474}, "sites": [["Ba", "4e", 0, 0, 0.3527], ["Zr", "2a", 0, 0, 0], ["O", "4c", 0, 0.5, 0], ["O", "4e", 0, 0, 0.1572]], "relaxed_in": "r²SCAN", "starting_structure": "a calculated one from the Materials Project"}, "ground_state": {"method": "r²SCAN", "program": "our DFT code", "energy_above_hull_meV_per_atom": 0, "magnetic_order": "none"}, "notes_on_the_results": {"notes": ["VASP then ran HSE06 on four of the defect's structures and on the perfect cell, with the atoms held. Those are the states that were stable in r²SCAN or might become so, and the hybrid hasn't tested any other charge. The valence-band top is the perfect cell's highest level, moved by r²SCAN's step from its k-point to the true top, and the gap of 4.6 eV is HSE06's by our DFT code.", "As the Fermi level rises through the gap, the defect's charge goes from +1 to 0. (+1/0) lies 3.73 eV above the valence-band top and 0.88 eV below the conduction-band bottom. No negative state was found to be stable in the gap (but no starting structure put a second electron into the first one's distortion).", "Counting from the valence-band top, the study from r²SCAN's energies, in the same gap, has (+1/0) at 3.41 eV. That study's energy at a charge of 0 isn't plain r²SCAN's, whose self-interaction tends to spread a carrier. The trapped electron's energy is taken from its orbital, as calculated in the same structure without that carrier. Not all of that study's levels are settled.", "At a charge of +1, it has 6 O at 2.03 Å, where Zr had 6 O at 2.10 Å. At a charge of 0, with one unpaired electron and 82% of the atoms' spin on one Nb, it has 6 O at 2.03 to 2.11 Å, where Zr had 6 O at 2.10 Å.", "With self-interaction taken out, the study in r²SCAN traps an electron 1.19 eV from the conduction-band bottom, at a charge of 0. Methods can differ by half an eV or more on such a carrier, even on one structure.", "HSE06 often makes so wide a gap too narrow, by a few tenths of an eV or, in the widest, by over 2 eV, so levels may lie further from one edge or both than is given, and one just inside the true gap may be missed."]}, "run_times": {"this_property": ["Our DFT code, r²SCAN single point (7 atoms, 72 k-points): 6 s on 4 vCPUs (AMD EPYC).", "Our DFT code, HSE06 single point with band energies (7 atoms, 75 k-points, bands at 3 k-points): 19 s on 16 vCPUs (AMD EPYC).", "Our DFT code, r²SCAN single point with band energies (7 atoms, 147 k-points, bands at 4 k-points): 6 s on 4 vCPUs (AMD EPYC).", "Our DFT code, r²SCAN DFPT Γ-point phonons, permittivity and Born charges with their ground state (7 atoms, 72 k-points, 72-point k-mesh for the density and further k-points of its own for the field's response): 48 s on 4 vCPUs (Intel Xeon Platinum 8259CL).", "pydefect, finite-size charge corrections, 28 runs: 2 to 3 s each on 4 vCPUs, summing to 66 s.", "Its runs, timed or not, include those on the perfect crystal, and the semilocal search for the defect's structures."]}}